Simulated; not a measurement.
{"series": "Monolayers with Hf on the site of a cation beside a vacancy on the site of an anion", "what_changes": "the host", "about": "These values are gathered from the members' own records, and the series may have further members that aren't given here. A pair of members is compared in the methods that have both. The methods disagree on it if two put it in opposite orders, each by more than any stated margin, and it's otherwise too close to tell if one is within that margin. Signs are counted likewise. A percentage is null where the mean size is within the margin. Agreement between methods doesn't show that they're right.", "quantities": [{"quantity": "the neutral defect's formation energy, with every element from its own phase, in eV", "methods_and_checks": ["Plane-wave DFT, of single defects or pairs in free-standing monolayers, in cells of 72 to 252 sites at Γ, with no spin–orbit coupling. Each charge's lowest shape and spin was searched for, and charged cells are corrected to a lone defect. HSE06, r²SCAN+rVV10 and rev-vdW-DF2 are relaxed on their own lattices. The screened hybrid, whose exact exchange follows the sheet's screening, is a single point on HSE06's structure. X_Y is X on a site of Y, v a vacancy, ad an adatom and i an interstitial. The levels missed their lab check, by about 15% of the gap against 12 that were measured on substrates, and ordered those no better than chance. HSE06's type of doping was right in 24 of 26 cases. No formation energy was checked against a measurement."], "members": [{"member": "Hf_Mo–v_S in MoS₂", "HSE06": 2.45, "r²SCAN+rVV10": 2.33, "rev-vdW-DF2": 2.5}, {"member": "Hf_W–v_S in WS₂", "HSE06": 2.56, "r²SCAN+rVV10": 2.38, "rev-vdW-DF2": 2.52}, {"member": "Hf_W–v_Se in WSe₂", "HSE06": 1.95, "r²SCAN+rVV10": 1.75, "rev-vdW-DF2": 1.79}, {"member": "Hf_Mo–v_Se in MoSe₂", "HSE06": 2.13, "r²SCAN+rVV10": 2.04, "rev-vdW-DF2": 2.15}, {"member": "Hf_Mo–v_Te in MoTe₂", "HSE06": 1.55, "r²SCAN+rVV10": 1.55, "rev-vdW-DF2": 1.67}], "agreement": {"margin": 0.1, "all methods": {"on_each_member's_sign": {"agree": 5, "disagree": 0}, "on_each_pair's_order": {"agree": 9, "disagree": 0, "too_close_to_tell": 1}}, "r²SCAN+rVV10 against HSE06": {"on_each_member's_sign": {"agree": 5, "disagree": 0}, "on_each_pair's_order": {"agree": 9, "disagree": 0, "too_close_to_tell": 1}, "mean_difference": -0.118, "mean_absolute_difference_as_percent_of_the_mean_size": 5.5, "mean_absolute_difference_in_changes_between_members_as_percent_of_their_mean_size": 19.4}, "rev-vdW-DF2 against HSE06": {"on_each_member's_sign": {"agree": 5, "disagree": 0}, "on_each_pair's_order": {"agree": 9, "disagree": 0, "too_close_to_tell": 1}, "mean_difference": -0.002, "mean_absolute_difference_as_percent_of_the_mean_size": 3.7, "mean_absolute_difference_in_changes_between_members_as_percent_of_their_mean_size": 25.8}}}, {"quantity": "the (+1/0) level, in eV above the middle of each method's own gap", "methods_and_checks": ["Plane-wave DFT, of single defects or pairs in free-standing monolayers, in cells of 72 to 252 sites at Γ, with no spin–orbit coupling. Each charge's lowest shape and spin was searched for, and charged cells are corrected to a lone defect. HSE06, r²SCAN+rVV10 and rev-vdW-DF2 are relaxed on their own lattices. The screened hybrid, whose exact exchange follows the sheet's screening, is a single point on HSE06's structure. X_Y is X on a site of Y, v a vacancy, ad an adatom and i an interstitial. The levels missed their lab check, by about 15% of the gap against 12 that were measured on substrates, and ordered those no better than chance. HSE06's type of doping was right in 24 of 26 cases. No formation energy was checked against a measurement."], "members": [{"member": "Hf_Mo–v_S in MoS₂", "note": "HSE06's gap is 2.22 eV.", "HSE06": -1.16, "screened hybrid": -1.14, "r²SCAN+rVV10": -1.09, "rev-vdW-DF2": -1.07}, {"member": "Hf_W–v_S in WS₂", "note": "HSE06's gap is 2.36 eV. The defect overlaps its images, so this value depends on the cell's size. In r²SCAN+rVV10 it moves by -0.13 eV from Γ to the zone's boundary.", "HSE06": -1.33, "screened hybrid": -1.29, "r²SCAN+rVV10": -1.21, "rev-vdW-DF2": -1.16}, {"member": "Hf_W–v_Se in WSe₂", "note": "HSE06's gap is 2.08 eV.", "HSE06": -1.2, "screened hybrid": -1.16, "r²SCAN+rVV10": -1.09, "rev-vdW-DF2": -1.08}, {"member": "Hf_Mo–v_Se in MoSe₂", "note": "HSE06's gap is 1.98 eV.", "HSE06": -1.06, "screened hybrid": -1.04, "r²SCAN+rVV10": -0.99, "rev-vdW-DF2": -0.96}, {"member": "Hf_Mo–v_Te in MoTe₂", "note": "HSE06's gap is 1.57 eV.", "HSE06": -0.53, "screened hybrid": -0.46, "r²SCAN+rVV10": -0.48, "rev-vdW-DF2": -0.5}], "agreement": {"margin": 0.1, "all methods": {"on_each_member's_sign": {"agree": 5, "disagree": 0}, "on_each_pair's_order": {"agree": 5, "disagree": 0, "too_close_to_tell": 5}}, "screened hybrid against HSE06": {"on_each_member's_sign": {"agree": 5, "disagree": 0}, "on_each_pair's_order": {"agree": 8, "disagree": 0, "too_close_to_tell": 2}, "mean_difference": 0.038, "mean_absolute_difference_as_percent_of_the_mean_size": 3.6, "mean_absolute_difference_in_changes_between_members_as_percent_of_their_mean_size": 6.9}, "r²SCAN+rVV10 against HSE06": {"on_each_member's_sign": {"agree": 5, "disagree": 0}, "on_each_pair's_order": {"agree": 7, "disagree": 0, "too_close_to_tell": 3}, "mean_difference": 0.084, "mean_absolute_difference_as_percent_of_the_mean_size": 8.0, "mean_absolute_difference_in_changes_between_members_as_percent_of_their_mean_size": 10.3}, "rev-vdW-DF2 against HSE06": {"on_each_member's_sign": {"agree": 5, "disagree": 0}, "on_each_pair's_order": {"agree": 6, "disagree": 0, "too_close_to_tell": 4}, "mean_difference": 0.102, "mean_absolute_difference_as_percent_of_the_mean_size": 9.7, "mean_absolute_difference_in_changes_between_members_as_percent_of_their_mean_size": 17.8}}}, {"quantity": "the (0/-1) level, in eV above the middle of each method's own gap", "methods_and_checks": ["Plane-wave DFT, of single defects or pairs in free-standing monolayers, in cells of 72 to 252 sites at Γ, with no spin–orbit coupling. Each charge's lowest shape and spin was searched for, and charged cells are corrected to a lone defect. HSE06, r²SCAN+rVV10 and rev-vdW-DF2 are relaxed on their own lattices. The screened hybrid, whose exact exchange follows the sheet's screening, is a single point on HSE06's structure. X_Y is X on a site of Y, v a vacancy, ad an adatom and i an interstitial. The levels missed their lab check, by about 15% of the gap against 12 that were measured on substrates, and ordered those no better than chance. HSE06's type of doping was right in 24 of 26 cases. No formation energy was checked against a measurement."], "members": [{"member": "Hf_Mo–v_S in MoS₂", "note": "HSE06's gap is 2.22 eV.", "HSE06": -0.2, "screened hybrid": -0.18, "r²SCAN+rVV10": -0.16, "rev-vdW-DF2": -0.22}, {"member": "Hf_W–v_S in WS₂", "note": "HSE06's gap is 2.36 eV.", "HSE06": -0.34, "screened hybrid": -0.32, "r²SCAN+rVV10": -0.3, "rev-vdW-DF2": -0.36}, {"member": "Hf_W–v_Se in WSe₂", "note": "HSE06's gap is 2.08 eV.", "HSE06": -0.4, "screened hybrid": -0.37, "r²SCAN+rVV10": -0.33, "rev-vdW-DF2": -0.32}, {"member": "Hf_Mo–v_Se in MoSe₂", "note": "HSE06's gap is 1.98 eV.", "HSE06": -0.24, "screened hybrid": -0.21, "r²SCAN+rVV10": -0.18, "rev-vdW-DF2": -0.24}, {"member": "Hf_Mo–v_Te in MoTe₂", "note": "HSE06's gap is 1.57 eV.", "HSE06": -0.16, "screened hybrid": -0.41, "r²SCAN+rVV10": -0.15, "rev-vdW-DF2": -0.22}], "agreement": {"margin": 0.1, "all methods": {"on_each_member's_sign": {"agree": 5, "disagree": 0}, "on_each_pair's_order": {"agree": 1, "disagree": 0, "too_close_to_tell": 9}}, "screened hybrid against HSE06": {"on_each_member's_sign": {"agree": 5, "disagree": 0}, "on_each_pair's_order": {"agree": 3, "disagree": 0, "too_close_to_tell": 7}, "mean_difference": -0.03, "mean_absolute_difference_as_percent_of_the_mean_size": 26.1, "mean_absolute_difference_in_changes_between_members_as_percent_of_their_mean_size": 91.9}, "r²SCAN+rVV10 against HSE06": {"on_each_member's_sign": {"agree": 5, "disagree": 0}, "on_each_pair's_order": {"agree": 5, "disagree": 0, "too_close_to_tell": 5}, "mean_difference": 0.044, "mean_absolute_difference_as_percent_of_the_mean_size": 16.4, "mean_absolute_difference_in_changes_between_members_as_percent_of_their_mean_size": 22.6}, "rev-vdW-DF2 against HSE06": {"on_each_member's_sign": {"agree": 5, "disagree": 0}, "on_each_pair's_order": {"agree": 2, "disagree": 0, "too_close_to_tell": 8}, "mean_difference": -0.004, "mean_absolute_difference_as_percent_of_the_mean_size": 13.4, "mean_absolute_difference_in_changes_between_members_as_percent_of_their_mean_size": 48.4}}}]}